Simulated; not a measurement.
{"formula": "ZnPt(NH3)4(C2O4)2·4H2O", "space_group": "Immm", "property": "relaxed structure and formation energy", "method": {"name": "r²SCAN+rVV10", "program": "dft", "known_error": "On molecular and organic crystals with hydrogen in our tests, none with a Hubbard U, it put 14 formation energies 0.1 eV per atom below their measured enthalpies, and made volumes 5% too small, on average. Its competing phases and elements may have used any of our builds. Put on one zero, their energies agreed within 0.13 meV per atom in nine of ten, but about one magnetic run in fifty ended in another state."}, "notes": ["A learned potential took the relaxation's first steps, and DFT finished it. No distortion of lower symmetry was looked for, except any that an order of spins or orbitals brings, so the crystal may be unstable against one.", "The values with spin–orbit coupling rest on a further run, with no atom moved. All the others leave it out.", "The hull is built from a list of measured and predicted phases of these elements, in the same method. Most of those were relaxed by a learned potential and then loosely by DFT, which in a few left the potential's cell as it was.", "In our tests the cohesive energies of 22 transition metals missed by 0.4 eV per atom on average, and a compound carries its elements' errors in proportion.", "The formation energy leaves out zero-point energy, which matters with so much hydrogen, and in our tests those of compounds rich in N–H bonds lay 0.06 to 0.19 eV per atom below their measured enthalpies.", "The cohesive energy is relative to free atoms, and not to free molecules.", "A label such as H1 counts that element's sites, in the structure's order.", "Our list of phases has no other structure of this formula, so none was compared.", "In a crystal of molecules, the gap in r²SCAN+rVV10 was typically 35 to 45% narrower than by G₀W₀ in our tests.", "With spin–orbit coupling a gap in r²SCAN+rVV10 is usually too narrow, so it needn't be nearer the real one than the gap without."], "structure": {"cell": {"a": 7.11, "b": 7.093, "c": 15.03}, "sites": [["N", "8m", 0.2068, 0, 0.4048], ["H", "8l", 0, 0.3895, 0.3129], ["H", "8m", 0.1485, 0, 0.3427], ["H", "8m", 0.3612, 0, 0.0542], ["H", "16o", 0.2074, 0.3843, 0.0917], ["Zn", "2a", 0, 0, 0], ["Pt", "2c", 0.5, 0.5, 0], ["C", "8l", 0, 0.1103, 0.1809], ["O", "4e", 0.2843, 0, 0], ["O", "4j", 0.5, 0, 0.1476], ["O", "8l", 0, 0.1878, 0.2548], ["O", "8l", 0, 0.1913, 0.1057]], "relaxed_in": "r²SCAN+rVV10", "before_relaxation": {"source": "a calculated one from the Open Quantum Materials Database", "space_group": "Immm", "cell": {"a": 6.927, "b": 6.936, "c": 15.028}, "sites": [["N", "8m", 0.2112, 0, 0.4042], ["H", "8l", 0, 0.385, 0.3139], ["H", "8m", 0.1492, 0, 0.3419], ["H", "8m", 0.365, 0, 0.0557], ["H", "16o", 0.1998, 0.3809, 0.0929], ["Zn", "2a", 0, 0, 0], ["Pt", "2c", 0.5, 0.5, 0], ["C", "8l", 0, 0.1122, 0.1832], ["O", "4e", 0.2869, 0, 0], ["O", "4j", 0.5, 0, 0.1458], ["O", "8l", 0, 0.1907, 0.2581], ["O", "8l", 0, 0.1973, 0.1079]]}}, "values": {"formation_energy_eV_per_atom": -0.893, "energy_above_hull_meV_per_atom": 56, "cohesive_energy_eV_per_atom": 4.2, "band_gap_eV": 3.5, "gap_is_direct": false, "least_direct_gap_eV": 3.54, "density_g_per_cm3": 2.53, "volume_Å3_per_atom": 9.02, "magnetic_order": "none", "formation_energy_with_spin_orbit_eV_per_atom": -0.892, "band_gap_with_spin_orbit_eV": 3.18, "least_direct_gap_with_spin_orbit_eV": 3.22, "dimensions_of_bonding": 0, "is_polar": false, "nearest_neighbours_Å": {"H–O": 0.98, "N–H": 1.02, "C–O": 1.24, "Zn–O": 2.02, "N–Pt": 2.05}, "neighbours": {"N": "3 H at 1.02 Å and 1 Pt at 2.05 Å", "H1 and H3": "1 O at 0.98 Å, facing 1 O at 1.68 to 1.72 Å (O–H···O 174 to 179°)", "H2": "1 N at 1.02 Å, facing 2 O at 2.15 Å (N–H···O 139°)", "H4": "1 N at 1.02 Å, facing 1 O at 2.02 Å (N–H···O 166°)", "Zn": "6 O (2 at 2.02 and 4 at 2.09 Å) [ZnO₆ octahedron, angles 81 to 99°]", "Pt": "4 N at 2.05 Å [PtN₄ square]", "C": "2 O at 1.24 and 1.27 Å (127° apart) and 1 C at 1.56 Å", "O1": "2 H at 0.98 Å (112° apart) and 1 Zn at 2.02 Å", "O2": "2 H at 0.98 Å (106° apart)", "O3": "1 C at 1.24 Å", "O4": "1 C at 1.27 Å and 1 Zn at 2.09 Å (C–O–Zn 113°)"}, "lowest_mixture_of_other_formulas": [{"formula": "NH4HCO3", "space_group": "Pccn", "share_of_atoms": 0.952, "formation_energy_eV_per_atom": -0.965, "structure_is_from": "the Materials Project"}, {"formula": "PtZn", "space_group": "P4/mmm", "share_of_atoms": 0.048, "formation_energy_eV_per_atom": -0.63, "structure_is_from": "the Materials Project"}], "energy_above_that_mixture_meV_per_atom": 56}, "notes_on_the_results": {"notes": ["The strongest bonds, judged by their lengths, form separate ZnH₄C₄O₁₀, PtN₄H₁₂ and H₂O groups, and the shortest contact between those is H–O at 1.68 Å. Between atoms other than H it is O–O at 2.66 Å.", "The formation energy is relative to N₂ molecules, H₂ molecules, hcp Zn, fcc Pt, graphite and O₂ molecules.", "No moments survive from a start with parallel spins.", "The band gap is indirect, from the zone-boundary point k = (0.5, 0.5, 0.5) to a point near k = (0.54, 0, 0). The least direct gap lies at the zone-boundary point k = (0.5, 0.5, 0). Here k is in the reciprocal axes of the conventional cell."]}, "run_times": {"relaxation_and_ground_state": ["The learned potential PET-MAD, first guess at the structure, which DFT may not use (42 atoms): 22 s on 4 vCPUs (AMD EPYC).", "r²SCAN+rVV10 single point (42 atoms, 32 k-points, spin-polarised): 10 s on 16 vCPUs (AMD EPYC).", "r²SCAN+rVV10 single point (42 atoms, 16 k-points): 13 s on 4 vCPUs (AMD EPYC).", "r²SCAN+rVV10 relaxation, 2 runs (42 atoms): 13 s (120 k-points, 2 steps) and 20 s (32 k-points, 10 steps) on 16 vCPUs (AMD EPYC).", "r²SCAN+rVV10 single point with band energies, 2 runs (42 atoms, 32 k-points): 6 s (bands at 32 k-points) and 10 s (bands at 17 k-points) on 16 vCPUs (AMD EPYC).", "r²SCAN+rVV10+SOC single point with band energies, 2 runs (42 atoms, 16 k-points): 17 s (bands at 11 k-points) and 19 s (with a search for the band edges over many further k-points) on 16 vCPUs (AMD EPYC).", "Together these used 28 vCPU-minutes."]}}